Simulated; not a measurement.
{"formula": "Mg2Pd4InSn", "space_group": "R-3m", "property": "plasma frequency and Fermi velocity", "method": {"name": "r²SCAN", "program": "The DFT code and BoltzTraP2 26.3.1", "known_error": "In our tests on 28 metals, its plasma frequencies missed the measured ones by 13% in the median and were mostly too high, most of all in the magnets Fe and FeSn, at 1.7 and 2.6 times the measured."}, "notes": ["BoltzTraP2 interpolated the bands from 2891 irreducible k-points. The sums over the Fermi surface are at 300 K, without spin–orbit coupling. The plasma frequency is Drude's, unscreened. All electrons are taken to have one mean free path λ, which isn't calculated. Correlations that make electrons heavier are left out."], "structure": {"cell": {"a": 4.552, "c": 22.274}, "sites": [["Mg", "6c", 0, 0, 0.2508], ["Pd", "6c", 0, 0, 0.1258], ["Pd", "6c", 0, 0, 0.3756], ["In", "3a", 0, 0, 0], ["Sn", "3b", 0, 0, 0.5]], "relaxed_in": "r²SCAN", "starting_structure": "a calculated one from the Alexandria database"}, "values": {"plasma_frequency_eV": 6.58, "rms_fermi_velocity_1e5_m_per_s": 9.29, "resistivity_times_mean_free_path_1e-16_ohm_m2": 11.2, "lowest_plasma_frequency_eV": 5.75, "highest_plasma_frequency_eV": 6.96, "resistivity_times_mean_free_path_along_best_axis_1e-16_ohm_m2": 10.1, "resistivity_times_mean_free_path_along_worst_axis_1e-16_ohm_m2": 14.3}, "ground_state": {"method": "r²SCAN", "program": "dft", "energy_above_hull_meV_per_atom": 0, "magnetic_order": "none"}, "notes_on_the_results": {"notes": ["The plasma frequency is 6.96 eV in the ab plane and 5.75 along c, with a root mean square of 6.58. On their own k-mesh, these sums have 0.32 states per eV and atom at the Fermi level.", "The resistivity times λ is 10.1 × 10⁻¹⁶ Ω m² in the ab plane and 14.3 along c, with a harmonic mean of 11.2."]}, "run_times": {"this_property": ["r²SCAN single point with band energies (8 atoms, 392 k-points, bands at 58 k-points): 13 s on 4 vCPUs (AMD EPYC).", "r²SCAN single point with band energies, 9 runs (8 atoms, 392 k-points): from 12 s (bands at 169 k-points) to 31 s (bands at 1,446 k-points) on 16 vCPUs (AMD EPYC), summing to 2.7 min.", "BoltzTraP2, band interpolation and Boltzmann transport, 5 runs (8 atoms, 5 bands): from 11 s (169 irreducible k-points) to 87 s (2,891 irreducible k-points) on 4 vCPUs (AMD EPYC), summing to 2.4 min.", "Together these used 53 vCPU-minutes."]}}